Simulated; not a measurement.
{"formula": "Sc3Zr3In2", "space_group": "Pmmm", "property": "magnetic ground state among collinear orders", "method": {"name": "r²SCAN", "program": "dft", "known_error": "On metals with no moment on V to Ni or in an f shell in our tests, it told rightly whether a magnet has a net moment or is an antiferromagnet in 4 of 7, gave moments to 7 of 18 that have no magnetic order, and made weak magnets' moments several times too large. Its competing phases and elements may have used any of our builds. Put on one zero, their energies agreed within 0.13 meV per atom in nine of ten, but about one magnetic run in fifty ended in another state."}, "notes": ["The moments are spins alone, and a site's is that within a sphere whose radius is about 0.4 of its atom's shortest bond.", "A label such as Sc1 counts that element's sites, in the structure's order.", "r²SCAN can give a metal moments that are too large, or that the real one lacks, and can choose the wrong order."], "caution": "Some of these results are doubtful; see the notes after them.", "values": {"magnetic_order": "antiferromagnetic", "kind_of_order_is_decided_in_this_method": true, "net_moment_μB_per_formula_unit": 0.0, "site_moments_μB": {"Sc1": [0.39, -0.39], "Sc2": [0.34, -0.34], "Zr1": [0.2, -0.2], "Zr2": [0.8, -0.8], "Zr3": [0.19, -0.19], "In": [0.04, -0.04]}, "list_of_orders": [{"order": "the ground state's order (spins opposed in half of the Sc2–Zr1 pairs at 3.15 Å, half of the Sc2–Zr3 pairs at 3.16 Å, none of the Sc1–Sc1 pairs at 4.46 Å, none of the Zr2–Zr2 pairs at 4.46 Å and none at 4.49 Å)", "energy_meV_per_magnetic_atom": -6.5}, {"order": "parallel spins (0.2 μB on Sc and 0.3 to 0.8 μB on Zr)", "energy_meV_per_magnetic_atom": 0}, {"order": "spins opposed in all of the Sc1–Sc1 pairs at 4.46 Å (0.4 μB on only 1/3 of the Sc and no moment on Zr)", "energy_meV_per_magnetic_atom": 74}]}, "structure": {"cell": {"a": 4.492, "b": 4.458, "c": 9.064}, "sites": [["Sc", "1a", 0, 0, 0], ["Sc", "2r", 0, 0.5, 0.2537], ["Zr", "1c", 0, 0, 0.5], ["Zr", "1f", 0.5, 0.5, 0], ["Zr", "1h", 0.5, 0.5, 0.5], ["In", "2s", 0.5, 0, 0.2493]], "relaxed_in": "r²SCAN", "starting_structure": "a calculated one from the Alexandria database"}, "ground_state": {"method": "r²SCAN", "program": "dft", "energy_above_hull_meV_per_atom": 44}, "notes_on_the_results": {"notes": ["By their coarse meshes of k-points, the list's energies can be several meV off.", "Spins are parallel out to 8.98 Å, and opposed in all of the Zr2–Zr2 pairs at 9.06 Å and in none at 9.98 Å. That leaves out the Zr atoms with smaller moments. The spins form alternating (001) layers, 9.1 Å apart.", "This is the lowest state found from 28 collinear starts. The list's distances and energies, per magnetic atom, are from rougher runs with fewer k-points, on the structure relaxed from parallel spins. With the two compared states relaxed and with the full k-points, this state lies 6.8 meV per magnetic atom below parallel spins. The list leaves out further states, from +77 up. The atoms that count as magnetic here are 1/3 of the Zr.", "In its magnetic order, a distortion shifts atoms by up to 0.01 Å, which is averaged out in the structure that is given."]}}